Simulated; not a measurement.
{"formula": "Ca4RuGa", "space_group": "C2/c", "property": "optical response and colour of a metal", "method": {"name": "r²SCAN", "program": "dft", "known_error": "In our tests on 21 metals, its reflectance near 633 nm missed the measured one by 4 percentage points in the median, but by 19 to 28 in copper, TiN and AuAl₂, and in an earlier test by 38 in VN."}, "notes": ["The spectrum is that of independent particles, without local fields or spin–orbit coupling. The free electrons' damping isn't calculated, but taken as 0.1 eV. The transitions between bands are smeared by 0.1 eV, and their lifetimes, which would smooth peaks and dips, are left out.", "A reflectance is a flat surface's at normal incidence, and the colour is that of its mirror reflection in daylight. They and ε are means over polarisations. The film is free-standing and has that mean ε, and the sunlight is AM1.5G. The sphere is far smaller than the wavelength, and a value for a range is a mean over photon energy. The dip is the lowest clear local minimum from 390 to 750 nm, and its place is only rough.", "The lowest plasmon is taken as the first energy at which ε₁ rises through zero with an ε₂ under 2, or under 5 if that zero is sharp. The strongest peak of energy loss can lie far higher. Over 8 eV ε₁ often grazes zero, so the plasmon can be many eV wide, and another zero could have counted. Its energy hasn't been tested against measurement."], "values": {"unscreened_plasma_energy_of_free_electrons_eV": 2.51, "least_unscreened_plasma_energy_over_polarisations_eV": 1.43, "polarisation_of_plasmon_and_onset": "in the direction in which the crystal conducts best", "lowest_plasmon_eV": 9.92, "interband_onset_eV": null, "reflectance_percent": {"450 nm": 51, "550 nm": 53, "633 nm": 54, "650 nm": 55}, "permittivity_at_633_nm": {"ε1": -3.7, "ε2": 15}, "dip_in_reflectance": {"wavelength_nm": 390, "reflectance_percent": 46}, "interband_ε2": {"0.5 eV": 37, "0.75 eV": 36, "1 eV": 35, "1.25 eV": 30, "1.5 eV": 22, "2 eV": 15, "3 eV": 7.8, "5 eV": 3.9}, "plasmonic_quality_−ε1/ε2_at_633_nm": 0.24, "colour_CIELAB": {"L*": 78, "a*": 2, "b*": 2, "C*": 3}, "sunlight_absorbed_by_an_opaque_piece_percent": 43, "daylight_through_a_10_nm_film_percent": 34, "width_of_hyperbolic_range_eV": 0.0, "absorption_of_a_small_sphere_in_water_um2_per_um3": {"400 to 700 nm": 24, "700 to 1350 nm": 5.8}, "mean_interband_ε2_from_800_to_2500_nm": 32}, "structure": {"cell": {"a": 9.111, "b": 14.05, "c": 5.363, "beta": 108.05}, "sites": [["Ca", "8f", 0.1203, 0.1751, 0.0655], ["Ca", "8f", 0.195, 0.4287, 0.3503], ["Ru", "4e", 0, 0.0015, 0.25], ["Ga", "4e", 0, 0.6351, 0.25]], "relaxed_in": "r²SCAN", "starting_structure": "a calculated one from the Alexandria database"}, "ground_state": {"method": "r²SCAN", "program": "dft", "energy_above_hull_meV_per_atom": 74, "magnetic_order": "none"}, "notes_on_the_results": {"notes": ["The free electrons' plasma energy is 2.51 eV (3.8 along c, 1.6 along b and 1.4 perpendicular to the bc plane). The plasmon is given for light polarised in the direction in which the crystal conducts best. With the transitions between bands, the lowest plasmon lies at 9.92 eV, where that polarisation's ε₁ rises through zero and ε₂, with the free electrons' part, is 0.61.", "For light polarised in the direction in which the crystal conducts best, the ε₂ of the transitions between bands is already over 1 at 0.3 eV, the lowest energy that is looked at, so no onset is given. A clear window, in which it stays under 1 just above the plasmon, is looked for only where the plasmon lies under 5 eV.", "At 633 nm, depending on the polarisation, the reflectance runs from 52 to 58%, a contrast of 6 points.", "The absorption of a small sphere of it in water has no strong, clear peak between 0.5 and 5 eV, but rises to 104 μm² per μm³ by 5 eV. The sphere's plasmon needs ε₁ near −3.5 and a small ε₂.", "From 0.3 eV, the lowest energy that is looked at, to 1.31 eV, ε₁ is negative for one polarisation and positive for another, and that is the widest of several such stretches. But to count as hyperbolic it has to be larger in size than ε₂ in both, and no such range is 0.05 eV wide. Within that stretch it comes nearest at 0.39 eV, where ε is −42 + 64i at 4° from c and 16 + 24i nearly perpendicular to the bc plane."]}, "run_times": {"this_property": ["r²SCAN single point with independent-particle optics (12 atoms, 200 k-points, 211 bands, k·p interpolation between the k-points): 90 s on 16 vCPUs (Intel Xeon)."]}}